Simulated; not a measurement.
{"formula": "La2Pt4CuP3", "space_group": "P-4m2", "property": "orbital make-up of the electronic states", "method": {"name": "r²SCAN, with Löwdin's projections of the states", "program": "our DFT code", "known_error": "In our tests on 61 crystals, our DFT code and VASP agreed within 0.05 eV on a centre and 1 point on a share nine times in ten, but another choice of orbitals often changes a share by 10 to 60% of itself, and typically moves a centre by 0.1 eV, or by 0.3 for an early metal's d and 0.7 for a metal's p."}, "notes": ["Our DFT code projects the states on free atoms' orbitals, made orthogonal by Löwdin's method, and our own script averages over energy, so counts and shares are approximate.", "A shell's centre is the mean energy of the middle 80% of its filled states, over all its element's atoms, and its marks are the means around their 10% and 90% points. Its count includes its share of the bonds, so a formally empty shell has one too.", "Energies are from the Fermi level, and states are counted down to −12 eV, or −17 for La 5d and P 3p. A shell may have gaps between its marks, so its centre is a mean and needn't be a level. Weight in a distant band can pull a mark far out, and the centre too.", "Densities of states are of both spins, and are converged to about 5%, except beside narrow peaks and in dips. Those at the Fermi level are averaged over about 0.1 eV, so beside a steep edge they take in its tail.", "The rest of the states lies in shells that aren't named, such as most elements' outer s, or in no orbital, as between the atoms. Most metals' empty p shells aren't projected on, so their neighbours' counts and shares take in part of that weight.", "The d shell of La is wide enough to take in part of the neighbours' states, so its weight in the filled states and at the Fermi level can be too high.", "The f shell of La is empty in the free atom, so its count is mixed in from other states, and its weight in the filled states and at the Fermi level depends much on the projection.", "These states are calculated without spin–orbit coupling, which would split Pt 5d."], "values": {"filled_shells": {"La 5d": {"electrons_per_atom": 2.2, "centre_eV": -3.2, "lower_mark_eV": null, "upper_mark_eV": -0.4}, "La 4f": {"electrons_per_atom": 0.2, "centre_eV": -2.39, "lower_mark_eV": -5.7, "upper_mark_eV": -0.2}, "Pt 5d": {"electrons_per_atom": 8.9, "centre_eV": -3.99, "lower_mark_eV": -6.1, "upper_mark_eV": -1.5}, "Cu 3d": {"electrons_per_atom": 9.7, "centre_eV": -2.95, "lower_mark_eV": -4.8, "upper_mark_eV": -1.7}, "P 3p": {"electrons_per_atom": 3.6, "centre_eV": -4.8, "lower_mark_eV": -7.1, "upper_mark_eV": -0.9}}, "states_at_the_fermi_level_per_eV_per_atom": 0.43, "mean_states_per_eV_per_atom_in_ranges_from_the_fermi_level": {"−1.5 to 0 eV": 0.52, "−0.3 to 0 eV": 0.55, "0 to 0.3 eV": 0.37, "0 to 1.5 eV": 0.36}, "shares_at_the_fermi_level_percent": {"Pt 5d": 31, "P 3p": 24, "La 5d": 23, "La 4f": 4, "Cu 3d": 3, "the rest": 14}, "states_at_the_fermi_level_per_eV_per_atom_of_its_element": {"La 5d": 0.5, "La 4f": 0.096, "Pt 5d": 0.34, "Cu 3d": 0.12, "P 3p": 0.34}}, "structure": {"cell": {"a": 4.313, "c": 9.632}, "sites": [["La", "2g", 0, 0.5, 0.252], ["Pt", "1a", 0, 0, 0], ["Pt", "1b", 0.5, 0.5, 0], ["Pt", "2g", 0, 0.5, 0.6223], ["Cu", "1c", 0.5, 0.5, 0.5], ["P", "1d", 0, 0, 0.5], ["P", "2g", 0, 0.5, 0.8688]], "relaxed_in": "r²SCAN", "starting_structure": "a calculated one from the Alexandria database"}, "ground_state": {"method": "r²SCAN", "program": "our DFT code", "energy_above_hull_meV_per_atom": 99, "magnetic_order": "none"}, "notes_on_the_results": {"notes": ["Part of La 5d lies far down, among the s bands, which pull its lower mark down to −8.7 eV, so that isn't given as a value.", "Within 1.5 eV of the Fermi level the density of states, per eV and atom and averaged over about 0.1 eV, is highest (0.65) at −0.65 eV. Within 1.5 eV of the Fermi level it is lowest (0.29) at +0.40 eV."]}, "run_times": {"this_property": ["Our DFT code, r²SCAN single point with density of states (10 atoms, 256 k-points, 1,575-point k-mesh for the density of states): 21 s on 16 vCPUs (AMD EPYC)."]}}